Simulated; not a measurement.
{"material": "A free film of monoclinic (P2₁/c) ZrO2 with (001) faces, 6 layers of cations thick, at its crystal's own lattice, with 1 × (O added as a peroxide) on each face of the cell", "series": ["A free film of monoclinic (P2₁/c) ZrO2 with (001) faces, 6 layers of cations thick, at its crystal's own lattice, with both faces ended alike. What changes is the ending.", "A free film of a compound in the phase monoclinic (P2₁/c) with (001) faces, 6 layers of cations thick, at its crystal's own lattice, with 1 × (O added as a peroxide) on each face of the cell. What changes is the compound.", "A free film of monoclinic (P2₁/c) ZrO2 with (001) faces, 6 layers of cations thick, at its crystal's own lattice, with n × (O added as a peroxide) on each face of the cell. What changes is the number n.", "A free film of ZrO2 with faces that come from the fluorite cube's {100}, 6 layers of cations thick, at its crystal's own lattice, with 1 × (O added as a peroxide) on each face of the cell. What changes is the phase and its face."], "method": "Plane-wave PAW DFT in VASP 6.6.1, with static nuclei and a 600 eV cutoff, on a neutral periodic film of Zr12O26 with 14 Å of vacuum and a dipole correction. It was cut from the crystal's r²SCAN+rVV10 structure (indexed on a cell of 5.130, 5.234 and 5.291 Å at 90.0°, 99.1° and 90.0°), with a face of 5.130 × 5.234 Å at 90.0°. Energies are on a 2×2 k-mesh that is shifted off Γ. Levels are on a 2×2 one with Γ, which can miss a band's edge, and so are HSE06's energies, as differences from r²SCAN+rVV10's. One-shot HSE06 is HSE06's energy and levels on r²SCAN+rVV10's orbitals, without self-consistency. There is no vibrational energy, substrate or electrode. The learned potential PET-MAD, with an electrostatic term of ours, relaxed 369 arrangements of a face on 1 cut of the crystal, with the inside held, and then 41 whole films. It also relaxed 1 start made from the forms that like films take at another thickness or strain, in a smaller cell or in a like compound. With steps from PET-MAD, r²SCAN+rVV10 relaxed 3 structures, and this is the lowest that keeps the phase. The others ended +0.03 and +0.04 eV from it. No larger cell was searched, and no other phase unless this film or a like one fell into it. Every atom was free, with no symmetry. The other functionals' values are single points on that structure and on its crystal's. By our own marks, a film keeps its phase if at most a twentieth of its middle layers' bonds break, as few are new, and as vectors they lie within 0.42 Å of the crystal's on average. A bond that moves by over 1.2 Å counts as broken.", "known_errors": ["We have no measured energy for this sort of ending.", "The crystals' ionisation energies in HSE06, one-shot or self-consistent, against 9 from photoemission on oxides and GaN: 7% off on average (our mark is 10%), and 3 are too large in size; the changes between them are 71% off (mark 50%), and 24 of 27 go the right way. This missed our marks.", "A search with twice the effort, from another seed, found a lower form, by over 0.02 J/m², in 3 of 34 films with an ending or moved ions that keep their phase. The largest gain was 0.09 J/m², or 8% of their mean surface energy.", "The records give the forms so found, but a film with no such start may have missed as much.", "In PBEsol, Quantum ESPRESSO's energies for each area differ from VASP's by 1.1% on average, in 82 of our bare films.", "On average over the 319 of our bare ZrO2 films that had both, one-shot HSE06 differs from self-consistent HSE06 by 0.2% in the energy for each area, +0.05 eV (+0.6%) in the ionisation energy and +0.12 eV (+2.4%) in the gap."], "thickness_at_the_crystal's_density_nm": 1.57, "r²SCAN+rVV10_phase": "Of the 42 bonds that its middle has as cut, it has broken 0, and it has made 0 new. As vectors they lie 0.16 Å from the crystal's. The coordination there is 6.5. So it keeps its phase.", "energies": {"about": "The film's energy over that of its crystal and the gases, for the area of its two faces, so it's their mean. The cell takes up 1 O2, as free molecules at 0 K.", "surface_energy_J_per_m2": {"r²SCAN+rVV10": 1.813, "r²SCAN": 1.637, "PBEsol": 1.512, "LDA": 1.624, "one-shot HSE06": 1.632, "HSE06": 1.624, "spread_as_percent_of_the_main_value": 17}, "the_compound's_usual_phase": "monoclinic (P2₁/c)", "the_film's_energy_over_that_phase's_crystal_and_the_gases_meV_per_cation": {"r²SCAN+rVV10": 506.5, "r²SCAN": 457.3, "PBEsol": 422.3, "LDA": 453.6, "one-shot HSE06": 455.7, "HSE06": 453.6}, "coverage": "3.72 × (O added as a peroxide) per nm²", "energy_of_the_change_from_the_bare_film_eV": {"for": "each (O added as a peroxide)", "r²SCAN+rVV10": -0.02, "r²SCAN": 0.097, "PBEsol": -0.058, "LDA": -0.361, "one-shot HSE06": 0.261, "HSE06": 0.248, "methods_agree_on_the_sign": "no"}}, "r²SCAN+rVV10_stress": {"about": "The film's stress beyond its crystal's, as the mean of its two faces. It's positive where a face would shrink, and x is along the cell's first axis.", "surface_stress_N_per_m": {"xx": 2.2, "yy": 5.37, "xy": 4.85}}, "levels_eV": {"the_top's_vacuum_over_the_bottom's": {"r²SCAN+rVV10": -0.01, "r²SCAN": -0.01, "PBEsol": -0.01, "LDA": -0.01, "HSE06": -0.01}, "about_the_edges": "Against the vacuum beside each face. The film's own edges are its last filled and first empty levels, wherever in the film they lie. The crystal's edges are those of the bulk, placed by the mean potential at the middle layers' cations, so they leave out surface states and confinement.", "the_film's_own_edges": {"r²SCAN+rVV10": {"top": {"ionisation_energy": 6.99, "electron_affinity": 3.19}, "bottom": {"ionisation_energy": 7.0, "electron_affinity": 3.2}, "gap": 3.8}, "one-shot HSE06": {"top": {"ionisation_energy": 7.89, "electron_affinity": 2.73}, "bottom": {"ionisation_energy": 7.9, "electron_affinity": 2.74}, "gap": 5.16}, "HSE06": {"top": {"ionisation_energy": 7.87, "electron_affinity": 2.82}, "bottom": {"ionisation_energy": 7.88, "electron_affinity": 2.83}, "gap": 5.06}}, "the_crystal's_edges": {"r²SCAN+rVV10": {"top": {"ionisation_energy": 7.55, "electron_affinity": 3.41}, "bottom": {"ionisation_energy": 7.56, "electron_affinity": 3.42}, "gap": 4.14}, "one-shot HSE06": {"top": {"ionisation_energy": 8.28, "electron_affinity": 2.97}, "bottom": {"ionisation_energy": 8.29, "electron_affinity": 2.98}, "gap": 5.31}, "HSE06": {"top": {"ionisation_energy": 8.28, "electron_affinity": 3.06}, "bottom": {"ionisation_energy": 8.29, "electron_affinity": 3.07}, "gap": 5.22}}, "change_in_the_crystal's_ionisation_energy_from_the_bare_film_as_the_faces'_mean": {"r²SCAN+rVV10": -0.06, "one-shot HSE06": -0.06, "HSE06": -0.04, "methods_agree_on_the_sign": "too close to tell"}, "a_triplet's_energy_over_this_state_in_r²SCAN+rVV10": "about 4.0. "}, "r²SCAN+rVV10_structure": {"about": "Coordinations are Hoppe's effective ones, with their weighted bond lengths. An anion's charge is Bader's, with its hydrogens'. A face's anions are those down to 1.2 Å under its outer layer of cations.", "space_group_within_0.05_A": "P-1", "its_cut_leaves_two_like_faces": true, "the_crystal": {"coordination": 6.7, "bond_A": 2.143, "bader_charge_e": 2.67, "anions": ["4 O on 3 cations at 2.10 Å, -1.31 e", "4 O on 4 cations at 2.21 Å, -1.36 e"]}, "layers_of_cations_from_the_top": {"coordination": [5.9, 6.4, 6.5, 6.5, 6.4, 5.9], "bond_A": [2.12, 2.136, 2.138, 2.138, 2.136, 2.12], "bader_charge_e": [2.62, 2.67, 2.67, 2.67, 2.67, 2.62]}, "spacings_between_them_A": [2.639, 2.649, 2.644, 2.648, 2.639], "their_changes_from_the_crystal's_percent": [1.0, 1.4, 1.2, 1.4, 1.0], "each_face's_anions_and_any_foreign_ones_inside": {"top": ["1 O on 2 cations at 2.03 Å, -1.25 e", "1 O on 3 cations at 2.07 Å, -1.28 e", "1 O on 4 cations at 2.25 Å, -1.36 e", "2 O of a peroxide on 2 cations at 2.21 Å, -0.68 e"], "bottom": ["1 O on 2 cations at 2.03 Å, -1.25 e", "1 O on 3 cations at 2.07 Å, -1.28 e", "1 O on 4 cations at 2.25 Å, -1.36 e", "2 O of a peroxide on 2 cations at 2.21 Å, -0.68 e"]}, "cell_A": [[5.13, 0.0, 0.0], [0.0, 5.234, 0.0], [0.0, 0.0, 29.4]], "fractional_positions": {"O": "0.2874 0.8134 0.7625; 0.4919 0.6102 0.7622; 0.9243 0.2130 0.7481; 0.8824 0.7196 0.7002; 0.4727 0.2408 0.6887; 0.4076 0.7537 0.6730; 0.0173 0.3147 0.6567; 0.9410 0.8091 0.6132; 0.5590 0.2515 0.5964; 0.4779 0.7429 0.5842; 0.0973 0.1891 0.5660; 0.0203 0.6884 0.5243; 0.6414 0.2455 0.5056; 0.5579 0.7547 0.4944; 0.1789 0.3118 0.4758; 0.1018 0.8113 0.4340; 0.7213 0.2575 0.4158; 0.6402 0.7489 0.4036; 0.2582 0.1913 0.3868; 0.1818 0.6860 0.3433; 0.7916 0.2470 0.3270; 0.7266 0.7601 0.3113; 0.3169 0.2814 0.2998; 0.2751 0.7881 0.2520; 0.7074 0.3909 0.2378; 0.9119 0.1877 0.2375", "Zr": "0.6401 0.9603 0.7296; 0.1675 0.4729 0.7200; 0.6981 0.5434 0.6406; 0.2543 0.0418 0.6296; 0.7787 0.9568 0.5514; 0.3382 0.4566 0.5386; 0.8612 0.5437 0.4615; 0.4207 0.0435 0.4487; 0.9446 0.9589 0.3705; 0.5009 0.4572 0.3595; 0.0320 0.5282 0.2800; 0.5596 0.0408 0.2704"}}, "run_times": ["a crystal's r²SCAN+rVV10 relaxation in VASP, with steps from PET-MAD, 10 runs (12 to 24 atoms): 274 to 1,537 s each on 16 vCPUs (AMD EPYC, Intel Xeon).", "a search of the faces with the learned potential PET-MAD, 5 runs (36 to 38 atoms): 98 to 200 s each on 16 vCPUs (AMD EPYC, Intel Xeon).", "a film's r²SCAN+rVV10 relaxation in VASP, with steps from PET-MAD, 4 runs (36 to 38 atoms): 556 to 1,050 s each on 16 vCPUs (AMD EPYC, Intel Xeon).", "relaxations with the learned potential PET-MAD, 3 runs (36 to 38 atoms): 26 to 36 s each on 8 vCPUs (AMD EPYC, Intel Xeon).", "a film's single points in VASP, in r²SCAN+rVV10, r²SCAN, PBEsol and the LDA, with Bader's charges by critic2, 2 runs (36 to 38 atoms): 471 to 569 s each on 16 vCPUs (AMD EPYC).", "a film's r²SCAN+rVV10 single point in VASP, as a triplet (38 atoms): 2,093 s on 16 vCPUs (AMD EPYC).", "a film's one-shot HSE06 single point in VASP, after one in r²SCAN+rVV10, 2 runs (36 to 38 atoms): 351 to 537 s each on 16 vCPUs (AMD EPYC, Intel Xeon).", "a film's HSE06 single point in VASP, after one in r²SCAN+rVV10, 2 runs (36 to 38 atoms): 2,001 to 2,932 s each on 32 vCPUs (AMD EPYC, Intel Xeon).", "a crystal's single points in VASP, in r²SCAN+rVV10, r²SCAN, PBEsol and the LDA, with Bader's charges by critic2 (12 atoms): 157 s on 8 vCPUs (Intel Xeon).", "a crystal's one-shot HSE06 single point in VASP, after one in r²SCAN+rVV10, 2 runs (12 atoms): 108 to 197 s each on 8 vCPUs (AMD EPYC, Intel Xeon).", "a crystal's HSE06 single point in VASP, after one in r²SCAN+rVV10 (12 atoms): 645 s on 16 vCPUs (Intel Xeon).", "a crystal's single points in VASP, in r²SCAN+rVV10, r²SCAN, PBEsol and the LDA, with Bader's charges by critic2 (12 atoms): 179 s on 16 vCPUs (AMD EPYC).", "a crystal's HSE06 single point in VASP, after one in r²SCAN+rVV10 (12 atoms): 1,148 s on 32 vCPUs (AMD EPYC).", "a crystal's r²SCAN+rVV10 relaxation in VASP, with steps from PET-MAD, 2 runs (12 atoms): 330 to 446 s each on 8 vCPUs (Intel Xeon).", "a molecule's r²SCAN+rVV10 relaxation in VASP, with steps from PET-MAD, and its single points in the other functionals (2 atoms): 832 s on 16 vCPUs (AMD EPYC)."]}